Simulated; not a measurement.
{"formula": "CaPdAl", "space_group": "Pbcm", "property": "surface energy and work function", "of": {"face": "(1 0 0)", "termination": "Ca, with Pd at 1.35 Å beneath it as cut"}, "method": {"name": "r²SCAN on a slab", "program": "dft", "known_error": "In our r²SCAN tests, work functions were 0.2 eV too low on average and up to 0.7 (37 faces of 16 crystals), and five elements' mean surface energies within 21% of measurement; compounds' are untested."}, "notes": ["The surface stress is rough: in our test on one face of a metal, it went from 0.8 to 1.9 N/m with the mesh and the thickness.", "The cut breaks 18.2 Ca–Al (3.55 Å), 9.1 Ca–Ca (3.56 Å) and 9.1 Ca–Pd (3.07 Å) bonds per nm², for the two new faces together.", "The slab is bare and stoichiometric. A learned potential (PET-OMat) chose its cut and starting positions, from which r²SCAN relaxed it. A reconstruction may have been missed, and no other thickness was tried."], "structure": {"cell": {"a": 5.707, "b": 7.859, "c": 5.579}, "sites": [["Ca", "4d", 0.137, 0.0993, 0.25], ["Pd", "4d", 0.3729, 0.476, 0.25], ["Al", "4c", 0.6044, 0.25, 0]], "relaxed_in": "r²SCAN", "starting_structure": "a calculated one from the Materials Project", "slab": {"atoms": 24, "thickness_A": 11.4, "surface_cell": {"a": 5.58, "b": 7.86, "gamma": 90.0}}}, "values": {"surface_energy_J_per_m2": 0.7, "work_function_eV": 2.63, "tensile_surface_stress_averaged_over_directions_N_per_m": 1.3, "outer_atoms_move_out_from_slab_middle_A": {"Ca": -0.03}}, "ground_state": {"method": "r²SCAN", "program": "dft", "energy_above_hull_meV_per_atom": 0, "magnetic_order": "none"}, "run_times": {"this_property": ["The learned potential PET-OMat, first guess at the structure, which DFT may not use (12 atoms): 7 s on 4 vCPUs (AMD EPYC).", "The learned potential PET-OMat, screening and relaxations of candidate slabs, 3 runs (at most 112 atoms): from 35 s (1 face) to 3.2 min (12 faces) on 16 vCPUs (AMD EPYC), summing to 4.5 min.", "r²SCAN relaxation in a fixed cell, 5 runs (cell with vacuum): from 22 s (24 atoms, 35 k-points, 4 steps) to 1.9 min (48 atoms, 28 k-points, 4 steps) on 16 vCPUs (AMD EPYC), summing to 5.3 min.", "r²SCAN single point, 2 runs: 40 s (12 atoms, 840 k-points) and 1.9 min (24 atoms, 70 k-points, cell with vacuum) on 4 vCPUs.", "r²SCAN single point, 8 runs: from 17 s (12 atoms, 840 k-points) to 1.8 min (48 atoms, 50 k-points, cell with vacuum) on 16 vCPUs (AMD EPYC), summing to 6.1 min.", "Together these used 4.4 vCPU-hours.", "These runs were for 5 cuts of its faces together."]}}